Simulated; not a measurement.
{"formula": "CaSi2B2O8", "space_group": "Pnma", "property": "relaxed structure and ground state", "method": {"name": "r²SCAN+D3", "program": "dft", "in_general": "The crystal is relaxed with density functional theory in a plane-wave PAW code, using r²SCAN+D3, with spin. That is r²SCAN, a meta-GGA functional, with the D3(BJ) correction for dispersion forces. DFT starts from a learned potential's guess (PET-MAD or PET-OMat) where that lies near the starting structure, and from the starting structure too where the guess goes far. A few collinear magnetic orders are tried wherever a moment survives, and the relaxation keeps the starting symmetry unless such an order lowers it. All this is at 0 K, for perfectly ordered crystals, without zero-point energy, spin–orbit coupling or a Hubbard U. D3 adds an attraction between pairs of atoms, whose strength goes by their elements and their numbers of neighbours. It is used with Becke–Johnson damping and without its three-body term. D4 has one, but its pair terms differ too, since they depend on charges and have other fitted numbers. In the binding between layers, chains or molecules, that difference outweighed the triples in about half of 38 crystals that we compared. For some elements the pairs' strength can change abruptly with the number of neighbours, which put steps of up to 75 meV per atom in the energies of their measured crystals as we scaled the cells. Such steps turned up with Cr, Mn, Fe, Co, Ni, Ge, Mo, Tc, Ru, Pd, In, Sn, W, Re, Tl and Pb, though seldom with some of them."}, "values": {"volume_Å3_per_atom": 10.38, "density_g_per_cm3": 3.03, "formation_energy_eV_per_atom": -3.018, "band_gap_eV": 6.54, "least_direct_gap_eV": 6.54, "magnetic_order": "none"}, "structure": {"cell": {"a": 7.995, "b": 7.715, "c": 8.747}, "sites": [["Ca", "4c", 0.1165, 0.25, 0.0772], ["Si", "8d", 0.0521, 0.0558, 0.6927], ["B", "8d", 0.243, 0.0795, 0.4201], ["O", "4c", 0.3189, 0.25, 0.4296], ["O", "4c", 0.4835, 0.25, 0.8374], ["O", "8d", 0.1018, 0.0794, 0.3145], ["O", "8d", 0.1249, 0.0432, 0.8657], ["O", "8d", 0.1939, 0.0038, 0.5688]], "relaxed_in": "r²SCAN+D3", "starting_structure": "a measured one from the Crystallography Open Database", "before_relaxation": {"space_group": "Pnma", "cell": {"a": 8.037, "b": 7.722, "c": 8.757}, "sites": [["Ca", "4c", 0.1145, 0.25, 0.0765], ["Si", "8d", 0.0533, 0.0557, 0.6925], ["B", "8d", 0.2411, 0.0794, 0.4192], ["O", "4c", 0.3162, 0.25, 0.4282], ["O", "4c", 0.4863, 0.25, 0.836], ["O", "8d", 0.1004, 0.0782, 0.3135], ["O", "8d", 0.1263, 0.0423, 0.865], ["O", "8d", 0.1929, 0.0032, 0.568]]}}, "measured": ["Measured at 298 K: a = 8.037 Å, b = 7.722 Å and c = 8.757 Å (Sugiyama and Takéuchi, Zeitschrift für Kristallographie 173, 293, 1985; COD 9011472). The relaxed volume is 0.7% smaller. In the measured cell, the relaxed fractional coordinates put every atom within 0.03 Å of its measured place."], "notes_on_the_results": {"notes": ["Relaxed CaSi₂B₂O₈: space group Pnma, 52 atoms in the primitive cell, 10.38 Å³ per atom, 3.03 g/cm³", "Neighbours: Ca has 7 O at 2.38 to 2.48 Å [2 more O at 3.01 Å]. Si has 4 O (1 at 1.61 and 3 at 1.62 Å) [SiO₄ tetrahedron]. B has 4 O at 1.45 to 1.50 Å. O1 has 2 B at 1.45 Å (130° apart) and 1 Ca at 2.38 Å. O2 has 2 Si at 1.62 Å (136° apart). O3, O4 and O5 have 1 B at 1.46 to 1.50 Å, 1 Si at 1.61 to 1.62 Å (B–O–Si 126 to 133°) and 1 Ca at 2.44 to 2.48 Å. The shortest Si–Si distance is 3.00 Å and Ca–Si 3.38 Å.", "Formation energy: −3.018 eV per atom, from fcc Ca (space group Fm-3m), Si (space group Fd-3m), α-rhombohedral B (space group R-3m) and O₂ molecules.", "Magnetism: no moments survive from a start with parallel spins.", "Band gap (r²SCAN+D3): 6.54 eV, direct, at Γ."]}, "run_times": {"this_calculation": ["The learned potential PET-MAD, first guess at the structure, which DFT may not use (52 atoms): 14 s on 4 vCPUs (Intel Xeon).", "r²SCAN+D3 single point, 2 runs (52 atoms): 10 s (3×3×3 k-mesh, spin-polarised) and 13 s (96 k-points) on 16 vCPUs (AMD EPYC).", "r²SCAN+D3 relaxation (52 atoms, 3×3×3 k-mesh, 6 steps): 10 s on 16 vCPUs (AMD EPYC).", "r²SCAN+D3 single point with band energies, 2 runs (52 atoms, 3×3×3 k-mesh): 11 s (bands at 4 k-points) and 17 s (bands at 42 k-points) on 16 vCPUs (AMD EPYC).", "s-dftd3, D3 dispersion energies at several volumes (52 atoms): 2 s on 4 vCPUs (AMD EPYC).", "Together these used 17 vCPU-minutes."]}}